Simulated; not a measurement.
{"title": "The resistivity that dilute C adds to CaSi2", "method": "Plane-wave PAW DFT in our DFT code, at 570 eV with a Fermi–Dirac smearing of 0.1 eV. In a small cell of 96 sites, r²SCAN relaxed each defect from one or more shaken starts with no symmetry, and the lowest end was searched for lower electronic and magnetic states in each functional but LAK, which is run without spin, and only where r²SCAN finds no moment. A moment that gains under 0.01 eV is dropped. That form, and up to two within 0.2 eV of it, were then relaxed with their symmetry held in a large cell of 192 sites at the crystal's own lattice, which chose between them. The resistivity is that of a lone defect in the infinite metal, to all orders in the large cell's self-consistent potential (on 3×3×3 k-points), and is averaged over its equivalent sites and orientations. One at.% is one defect for each 100 of the crystal's atoms. PBEsol, RPBE and LAK take the same structure, scaled to their own volume of the crystal. It's the cold, dilute limit, with no phonons, clusters or Kondo effect, and with no spin–orbit coupling unless that is named.", "our tests": "In our r²SCAN tests on about ten symmetric defects in six good metals, a denser mesh or a smearing of 0.04 eV changed the resistivity by at most 2%, and a cell of half the size by at most 4% (or 5% for one very weak scatterer). On 28 impurities' places, about twice as many fresh starts of the same kinds found nothing lower by more than about 0.01 eV, but other kinds of start often did. The functionals' spread is no bound on the error. Every guest between the sites also had a separate search, which began with it in a host atom's place. That found a lower form for about one in twelve, all in compounds, and their records give that form or tell of it. About half of all the guests between the sites also had a wider search in VASP, which led to a form lower than ours for about 4% of them, so some of the rest probably have one too. Where H, B, C, N, O, F, P, S, Cl or Ar stands for a host atom, it was also searched from farther off that site. That found a lower form or pair at about one site in five, as their records say. Other guests had that search only in a few roomy hosts. About 600 of the searched sites also had a wider search in VASP, which led to a still lower form or pair at about 4% of them, so some of the rest probably have one too.", "lab check": "This method passed its lab check on elemental metals. The main method differed from the measured residual resistivities of 67 solutes and vacancies, in 12 elemental metals, by 30% on average, where our limit for passing is 35%. The 6 vacancies were off by a factor of 1.6 on average (5 too high), and the 12 solutes in cobalt by a factor of 1.6 on average (11 too low). The worst was a magnetic solute, too low by a factor of 4.9 in r²SCAN, but within a quarter in three other functionals. The main method differed from 6 less certain values, among them Ru's only two, by a factor of 2.3 on average. We found no measurement for Rh, Ir or a compound.", "host": {"formula": "CaSi2", "structure": "space group R-3m", "space group": "R-3m (166)", "a, b and c in r²SCAN, Å": [3.87, 3.87, 30.311]}, "defects": [{"defect": "C between the sites", "the added resistivity in the dilute limit, in µΩ·cm per at.%, as a mean over directions": {"r²SCAN": 120.0, "PBEsol": 84.9, "RPBE": 108.0, "LAK": 162.0}, "the methods' range, as % of their mean": 65, "that resistivity along each axis, in r²SCAN": {"a": 96.9, "c": 166.0}, "that resistivity from the small cell, in r²SCAN": {"relaxed": 125.0}, "the relaxed defect, in r²SCAN": {"nearest atoms' distances from it, Å (and those of their sites in the perfect crystal)": ["1 Si at 1.81 (1.14)", "1 Si at 1.86 (2.35)"], "largest move of a host atom, Å": 0.69, "swelling of the crystal at a fixed number of sites, Å³, from the stress": 13.1, "Bader charge, e": -2.69, "host atoms' median Bader charges, e": {"Ca": 1.35}}, "search": {"starts": 11, "of which ended in this form": 1, "next lowest ends, in r²SCAN": [{"eV higher, in the small cell": 0.31, "nearest atoms": {"Si": 3, "Ca": 1}, "shortest distance, Å": 1.88}, {"eV higher, in the small cell": 0.31, "nearest atoms": {"Si": 1}, "shortest distance, Å": 1.75}, {"eV higher, in the small cell": 0.37, "nearest atoms": {"Si": 3}, "shortest distance, Å": 1.82}]}, "doubts": ["Some of these results are doubtful; see the notes after them."], "notes_on_the_results": {"doubts": ["A host atom has moved 0.69 Å from its site, so the name says only how the defect began, and the method is less reliable for it."]}}, {"defect": "C begun on the Ca site, with a host atom displaced", "the added resistivity in the dilute limit, in µΩ·cm per at.%, as a mean over directions": {"r²SCAN": 122.0, "PBEsol": 95.5, "RPBE": 117.0, "LAK": 151.0}, "the methods' range, as % of their mean": 46, "that resistivity along each axis, in r²SCAN": {"a": 98.6, "c": 169.0}, "that resistivity from the small cell, in r²SCAN": {"relaxed": 127.0, "with the host's atoms left on their sites": 239.0}, "the relaxed defect, in r²SCAN": {"nearest atoms' distances from it, Å (and those of their sites in the perfect crystal)": ["1 Si at 1.76 (2.77)", "1 Si at 1.80 (1.99)"], "largest move of a host atom, Å": 1.13, "distance from the site's middle, Å": 1.84, "swelling of the crystal at a fixed number of sites, Å³, from the stress": -5.0, "Bader charge, e": -2.48, "host atoms' median Bader charges, e": {"Ca": 1.36}}, "search": {"starts": 10, "of which ended in this form": 1, "next lowest ends, in r²SCAN": [{"eV higher, in the small cell": 0.27, "nearest atoms": {"Si": 3}, "shortest distance, Å": 1.81}, {"eV higher, in the small cell": 0.29, "nearest atoms": {"Si": 2}, "shortest distance, Å": 1.83}, {"eV higher, in the small cell": 0.37, "nearest atoms": {"Si": 3}, "shortest distance, Å": 1.88}]}, "doubts": ["Some of these results are doubtful; see the notes after them."], "notes_on_the_results": {"doubts": ["A host atom has moved 1.13 Å from its site, so the name says only how the defect began, and the method is less reliable for it."]}}, {"defect": "C on the Si site 6c (number 1)", "the added resistivity in the dilute limit, in µΩ·cm per at.%, as a mean over directions": {"r²SCAN": 40.1, "PBEsol": 27.3, "RPBE": 43.8, "LAK": 53.0}, "the methods' range, as % of their mean": 63, "that resistivity along each axis, in r²SCAN": {"a": 28.1, "c": 64.1}, "that resistivity from the small cell, in r²SCAN": {"relaxed": 37.2, "with the host's atoms left on their sites": 17.5}, "the relaxed defect, in r²SCAN": {"nearest atoms' distances from it, Å (and those of their sites in the perfect crystal)": ["3 Si at 2.01 (2.47)"], "largest move of a host atom, Å": 0.46, "distance from the site's middle, Å": 0.25, "swelling of the crystal at a fixed number of sites, Å³, from the stress": -24.5, "Bader charge, e": -2.44, "host atoms' median Bader charges, e": {"Ca": 1.36}}, "search": {"starts": 6, "of which ended in this form": 6}}, {"defect": "C on the Si site 6c (number 2)", "the added resistivity in the dilute limit, in µΩ·cm per at.%, as a mean over directions": {"r²SCAN": 10.7, "PBEsol": 8.68, "RPBE": 10.2, "LAK": 12.5}, "the methods' range, as % of their mean": 36, "that resistivity along each axis, in r²SCAN": {"a": 3.79, "c": 24.6}, "that resistivity from the small cell, in r²SCAN": {"relaxed": 10.7, "with the host's atoms left on their sites": 5.46}, "the relaxed defect, in r²SCAN": {"nearest atoms' distances from it, Å (and those of their sites in the perfect crystal)": ["3 Si at 2.00 (2.33)"], "largest move of a host atom, Å": 0.32, "distance from the site's middle, Å": 0.31, "swelling of the crystal at a fixed number of sites, Å³, from the stress": -19.4, "Bader charge, e": -2.4, "host atoms' median Bader charges, e": {"Ca": 1.35}}, "search": {"starts": 6, "of which ended in this form": 6}}], "where it sits": {"about": "Each place's energy over the lowest one's, in eV, with any host atom that it replaces returned to the crystal. Vibrations are left out, and this doesn't say how much dissolves. The energies depend on the host's chemical potentials, and are given at the two outer bounds, where one of its own point defects costs nothing. A compound that forms a second phase first can stop an eV or more short of either. A functional is left out if those defects lack it, or if in it they would form by themselves. A place that is lowest at both bounds is lowest at any composition, and otherwise these don't settle it.", "at the bound that is rich in Ca": {"between the sites": {"r²SCAN": 1.58, "PBEsol": 1.91, "RPBE": 1.37}, "begun on the Ca site, with a host atom displaced": {"r²SCAN": 4.37, "PBEsol": 4.55, "RPBE": 3.62}, "on the Si site 6c (number 1)": {"r²SCAN": 0.0, "PBEsol": 0.0, "RPBE": 0.0}, "on the Si site 6c (number 2)": {"r²SCAN": 0.78, "PBEsol": 0.88, "RPBE": 0.77}}, "at the bound that is rich in Si": {"between the sites": {"r²SCAN": 0.17, "PBEsol": 0.51, "RPBE": 0.24}, "begun on the Ca site, with a host atom displaced": {"r²SCAN": 0.16, "PBEsol": 0.35, "RPBE": 0.24}, "on the Si site 6c (number 1)": {"r²SCAN": 0.0, "PBEsol": 0.0, "RPBE": 0.0}, "on the Si site 6c (number 2)": {"r²SCAN": 0.78, "PBEsol": 0.88, "RPBE": 0.77}}, "halfway between those": {"between the sites": {"r²SCAN": 0.88, "PBEsol": 1.21, "RPBE": 0.81}, "begun on the Ca site, with a host atom displaced": {"r²SCAN": 2.27, "PBEsol": 2.45, "RPBE": 1.93}, "on the Si site 6c (number 1)": {"r²SCAN": 0.0, "PBEsol": 0.0, "RPBE": 0.0}, "on the Si site 6c (number 2)": {"r²SCAN": 0.78, "PBEsol": 0.88, "RPBE": 0.77}}}, "series": ["The resistivity of C between the sites in conductors for wiring", "The resistivity of foreign atoms between the sites of CaSi2", "The resistivity of C in place of an atom in conductors for wiring", "The resistivity of foreign atoms on the Ca site of CaSi2", "The resistivity of foreign atoms on the Si site 6c (number 1) of CaSi2", "The resistivity of foreign atoms on the Si site 6c (number 2) of CaSi2"], "structures, in r²SCAN": {"crystal": {"primitive vectors, Å": [[-1.9348, 3.3512, 0.0], [1.9348, 3.3512, 0.0], [0.0, 2.2341, -10.1035]], "atoms, Å": ["Ca 0 6.7024 -2.4266", "Ca 0 2.2341 -7.677", "Si 0 4.4683 -0.4047", "Si 0 4.4683 -9.6988", "Si 0 2.2341 -4.5754", "Si 0 6.7024 -5.5281"], "supercell, in primitive vectors": [[0, 4, 0], [-4, 0, 0], [-2, -2, 2]]}, "C between the sites": {"place in the crystal, Å": [0.0, 3.808, -1.336], "nearest atoms, from there": ["C 0 0 0", "Si 0 0.889 1.579", "Si 0 -1.425 1.199", "Ca 1.972 -0.562 -1.173", "Ca -1.972 -0.562 -1.173", "Ca 0 2.51 -0.968", "Si 2.057 1.946 1.958", "Si -2.057 1.946 1.958", "Si 1.949 -2.742 0.941", "Si -1.949 -2.742 0.941", "Si 0 -1.654 -3.317", "Si -3.816 0.687 0.958", "Si 3.816 0.687 0.958", "Ca 0 -3.856 -1.148", "Si -1.946 1.731 -3.25", "Si 1.946 1.731 -3.25", "Ca 1.925 -0.408 3.754", "Ca -1.925 -0.408 3.754", "Si 3.856 -1.566 1.735", "Si -3.856 -1.566 1.735", "Si -1.936 4.04 0.932", "Si 1.936 4.04 0.932", "Si 1.94 -0.5 -4.234", "Si -1.94 -0.5 -4.234", "Ca 0 2.964 3.851", "Ca -3.85 2.888 -1.093", "Ca 3.85 2.888 -1.093"]}, "C begun on the Ca site, with a host atom displaced": {"place in the crystal, Å": [0.0, 6.702, -2.427], "nearest atoms, from there": ["C -1.778 -0.387 -0.301", "Si -1.53 0.398 1.251", "Si -1.836 -0.737 -2.067", "Si 1.925 1.071 1.994", "Si 1.944 -1.087 -2.152", "Si 0.116 0.116 -3.151", "Si 0.044 2.31 -2.196", "Si 0.033 -2.322 2.192", "Si -0.166 2.025 2.58", "Ca -1.868 -2.959 0.065", "Si 1.961 -1.135 2.883", "Ca -1.923 3.142 -0.046", "Si -1.923 -1.176 2.938", "Ca 1.888 -3.262 0.025", "Ca 1.896 3.28 -0.023", "Ca 3.799 -0.007 -0.018", "Ca -4.136 0.045 -0.04", "Si -1.916 -3.15 -2.963", "Si -0.032 4.364 2.003", "Si -0.008 -4.388 -2.114", "Ca 0.017 -0.048 4.88", "Si -3.643 2.019 2.566", "Si 3.874 -2.252 2.04", "Si 1.94 -3.321 -3.1", "Si -3.897 -2.259 2.107", "Si 3.867 2.252 -2.174", "Si 3.875 0.014 -3.122"]}, "C on the Si site 6c (number 1)": {"place in the crystal, Å": [0.0, 4.468, -0.405], "nearest atoms, from there": ["C 0 0 -0.247", "Si 1.555 0.898 0.66", "Si 0 -1.796 0.66", "Si -1.555 0.898 0.66", "Ca 1.832 -1.058 -1.979", "Ca 0 2.116 -1.979", "Ca -1.832 -1.058 -1.979", "Ca 1.962 -1.133 2.872", "Ca 0 2.265 2.872", "Ca -1.962 -1.133 2.872", "Si -1.886 3.24 0.024", "Si -3.749 0.013 0.024", "Si 1.863 -3.253 0.024", "Si 3.749 0.013 0.024", "Si 1.886 3.24 0.024", "Si -1.863 -3.253 0.024", "Si 3.856 -2.226 0.798", "Si 0 4.453 0.798", "Si -3.856 -2.226 0.798", "Si -1.931 1.115 -4.171", "Si 0 -2.23 -4.171", "Si 1.931 1.115 -4.171", "Ca -3.857 2.227 -2.005", "Ca 3.857 2.227 -2.005", "Ca 0 -4.454 -2.005", "Si 0 0 5.008"]}, "C on the Si site 6c (number 2)": {"place in the crystal, Å": [0.0, 2.234, -4.575], "nearest atoms, from there": ["C 0 0 -0.308", "Si 1.659 0.958 -0.897", "Si 0 -1.916 -0.897", "Si -1.659 0.958 -0.897", "Ca 1.897 1.095 2.132", "Ca 0 -2.19 2.132", "Ca -1.897 1.095 2.132", "Ca 0 0 -3.179", "Si -1.879 3.279 0.006", "Si -3.779 -0.012 0.006", "Si 1.9 -3.266 0.006", "Si 3.779 -0.012 0.006", "Si 1.879 3.279 0.006", "Si -1.9 -3.266 0.006", "Si 3.873 -2.236 -0.94", "Si 0 4.472 -0.94", "Si -3.873 -2.236 -0.94", "Si 1.931 -1.115 4.162", "Si 0 2.23 4.162", "Si -1.931 -1.115 4.162", "Ca -1.908 3.311 -3.079", "Ca -3.821 -0.003 -3.079", "Ca 1.913 -3.308 -3.079", "Ca 3.821 -0.003 -3.079", "Ca 1.908 3.311 -3.079", "Ca -1.913 -3.308 -3.079"]}}, "run_times": ["r²SCAN relaxation of the perfect crystal in our DFT code (6 atoms): 43 s on 8 vCPUs (AMD EPYC).", "r²SCAN relaxations from several starts, without symmetry, in our DFT code, 4 runs (96 to 97 atoms): 1,722 to 5,561 s each on 16 vCPUs (AMD EPYC, Intel Xeon, Intel Xeon 6975P-C).", "r²SCAN search for lower electronic states in our DFT code, 4 runs (96 to 97 atoms): 347 to 938 s each on 16 vCPUs (AMD EPYC, AMD EPYC 9755, Intel Xeon Platinum 8488C).", "PBEsol stresses of the perfect crystal, for its volume, in our DFT code (6 atoms): 75 s on 8 vCPUs (AMD EPYC).", "PBEsol search for lower electronic states in our DFT code, 3 runs (96 to 97 atoms): 151 to 1,088 s each on 16 vCPUs (AMD EPYC, Intel Xeon).", "RPBE stresses of the perfect crystal, for its volume, in our DFT code (6 atoms): 72 s on 8 vCPUs (AMD EPYC).", "RPBE search for lower electronic states in our DFT code, 4 runs (96 to 97 atoms): 241 to 509 s each on 16 vCPUs (Intel Xeon, Intel Xeon 6975P-C).", "r²SCAN relaxation in our DFT code, 3 runs (192 to 193 atoms): 535 to 1,012 s each on 16 vCPUs (AMD EPYC 9755, Intel Xeon).", "r²SCAN residual resistivity in our DFT code, in which at least one calculation stopped for want of memory: 502 s on 16 vCPUs (Intel Xeon 6975P-C).", "r²SCAN residual resistivity in our DFT code (193 atoms): 30 s on one H100.", "PBEsol residual resistivity in our DFT code, in which at least one calculation stopped for want of memory: 445 s on 16 vCPUs (AMD EPYC 9755).", "PBEsol residual resistivity in our DFT code (193 atoms): 40 s on one H100.", "RPBE residual resistivity in our DFT code, in which at least one calculation stopped for want of memory, 2 runs: 265 to 443 s each on 16 vCPUs (AMD EPYC, Intel Xeon).", "RPBE residual resistivity in our DFT code, 2 runs (192 to 193 atoms): 25 to 43 s each on one H100.", "LAK stresses of the perfect crystal, for its volume, in our DFT code (6 atoms): 51 s on 8 vCPUs (AMD EPYC).", "LAK residual resistivity in our DFT code, 3 runs (192 to 193 atoms): 418 to 860 s each on 16 vCPUs (AMD EPYC 9R45, Intel Xeon, Intel Xeon 6975P-C).", "r²SCAN residual resistivity in our DFT code, 10 runs (96 to 192 atoms): 231 to 1,246 s each on 16 vCPUs (AMD EPYC, AMD EPYC 9755, Intel Xeon, Intel Xeon 6975P-C).", "r²SCAN single point on the perfect supercell in our DFT code, 2 runs (96 to 192 atoms): 27 to 42 s each on 16 vCPUs (AMD EPYC).", "PBEsol single point on the perfect supercell in our DFT code (192 atoms): 38 s on 16 vCPUs (AMD EPYC).", "RPBE single point on the perfect supercell in our DFT code (192 atoms): 34 s on 16 vCPUs (AMD EPYC).", "r²SCAN stresses of the perfect crystal, for its volume, in our DFT code (6 atoms): 91 s on 8 vCPUs (AMD EPYC).", "PBEsol search for lower electronic states in our DFT code, in which at least one calculation stopped for want of memory: 541 s on 16 vCPUs (Intel Xeon).", "PBEsol search for lower electronic states in our DFT code (96 atoms): 18 s on one H100.", "r²SCAN relaxation in our DFT code, in which at least one calculation stopped for want of memory: 1,105 s on 16 vCPUs (Intel Xeon 6975P-C).", "r²SCAN relaxation in our DFT code (192 atoms): 28 s on one H100.", "PBEsol residual resistivity in our DFT code, 3 runs (192 atoms): 587 to 1,050 s each on 16 vCPUs (AMD EPYC 9755, Intel Xeon).", "LAK residual resistivity in our DFT code, in which at least one calculation stopped for want of memory: 127 s on 16 vCPUs (Intel Xeon).", "LAK residual resistivity in our DFT code (192 atoms): 48 s on one H100.", "RPBE residual resistivity in our DFT code, 2 runs (192 atoms): 721 to 910 s each on 16 vCPUs (Intel Xeon 6975P-C)."]}